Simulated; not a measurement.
{"material": "amorphous SiO₂/largely crystalline HfO₂ with an oxide layer of Bi, at 10.9×10¹⁴ cations/cm²", "family": "thinner and thicker dipole layers between amorphous silica and largely crystalline hafnia", "design": {"dopant": "Bi", "codopant": null, "share": 50, "cations": 12}, "added_cations_1e14_per_cm2": {"Bi": 10.88}, "method": "Learned potentials made this structure. NEP89 quenched the two films, and PET-MAD relaxed them, and then, with every mass set to 25 u, melted the middle of the stack at 5000 K, held it at 3200 K for 4.5 ps, cooled it to 1400 K in 9 ps and then to 100 K, and relaxed it. r²SCAN at 500 eV (PAW, Γ point, dipole correction) then relaxed it for up to 12 steps, towards 0.12 eV/Å. Atoms tagged 0 stayed where the potentials put them, and those tagged 2 moved as one body. The undoped stacks' and crystalline oxides' values were calculated beforehand in the DFT code, with the same PAW files. A threshold shift is the vacuum step of a blank, which is the same stack with a layer of HfO₂, less this stack's. The blank's layer has as many cations as this one. What HSE06 adds to the blank is taken from a blank with eight. No cell was tested for whether bonds still join the silica to the hafnia.", "check_against_measurements": "At this dose the method failed its check. With La, Al and Y, mean shifts from the blank were 0.37 V off, where predicting no shift gives 0.29, though the three came out in the measured order. From the stack with no layer, which wasn't the check's zero, they were 0.20 V off. The measured values were interpolated or scaled from other doses, and the other elements and quantities are unchecked at this one. No measured shift was compared for Bi.", "limits": "There is no silicon channel, gate metal or fixed charge, and the layer was put at the interface by hand. The potentials have no explicit long-range electrostatics. PET-MAD's energies favour large dipoles more than r²SCAN's do, so it probably exaggerates differences between layers. The slab's free faces can set its gap. The melt's height is fixed by an assumed volume for each oxide, which the added thickness mostly repeats.", "note": "This is one small glass. Its step scatters from glass to glass by 0.6 to 1.2 V, depending on the layer, so only the mean of many is a prediction. A state's shares are as the DFT code divides it among the atoms, and another division would give other shares.", "zero_of_the_shifts": "The blank only adds HfO₂ to HfO₂, which should shift nothing, yet its vacuum step lies 0.41 ± 0.05 V from that of the stack with no layer, for an unknown cause. So the zero of these shifts is unsure by about that much, and those from the blank were mostly more negative than the measured ones.", "threshold_shift_of_all_cells_V": {"mean": -0.987, "standard_error": 0.062, "cells": 127, "mean_from_the_stack_with_no_layer": -0.577}, "r2SCAN": {"vacuum_step_hafnia_less_silica_eV": -0.589, "slab_gap_eV": 3.298, "highest_filled_state_shares": {"O": 0.83, "Si": 0.01, "Hf": 0.02, "Bi": 0.15}, "lowest_empty_state_shares": {"O": 0.46, "Si": 0.01, "Hf": 0.03, "Bi": 0.49}, "threshold_shift_V": -0.96, "largest_force_left_eV_per_angstrom": 0.137, "dopants": {"Bi": {"effective_coordination_number": 4.04, "oxygen_bond_angstrom": 2.215, "share_of_its_oxygens_on_Si": 0.37, "share_of_its_oxygens_on_Hf": 0.51}}, "Si_O_Si_bridges": 41, "oxygens_on_one_Si": 14, "O_O_bonds": 0}, "structure_from_the_learned_potentials": {"cell_angstrom": [10.5, 10.5, 31.0], "elements": "O Si O Si O O O Si O O Si Si O O Si Si O Si O Si O O O O O O Si O O Si Si O Si O O O O O O O O O Si O Si Si Si Si O O O O O O O O Si Si O O O O Si Si O O Si O O O O Si O O Hf O Hf O O O O O O O Hf Hf O Hf O O O O O O O O O O O Hf O Hf O O O Hf Hf O Hf O Hf O O O O Hf O O O O O Hf Hf Hf O Hf O Hf O O O O O Hf Hf O Hf Hf Hf O Hf O Hf O Bi O Bi O O O O O Bi Bi O O O O O Bi O O Bi Bi Bi O O Bi Bi Bi Bi O O O", "tags": "100110101110011100010110001110011100100000011001011110001000101100111110121121111111111222122111222222212111222122212121222111112221211222211122111111111111111111111111111111", "positions_angstrom": [[5.786, 0.8, 11.814], [8.084, 5.656, 6.526], [2.458, 1.23, 7.722], [0.973, 10.202, 12.689], [4.166, 6.31, 9.891], [4.621, 7.228, 5.431], [2.248, 3.013, 9.819], [8.967, 0.831, 7.11], [3.784, 7.348, 12.349], [6.367, 8.458, 10.684], [2.803, 3.368, 11.294], [7.81, 8.662, 6.727], [7.625, 8.585, 8.36], [8.586, 7.194, 10.51], [3.166, 6.457, 11.182], [7.019, 9.445, 9.534], [8.011, 5.58, 8.154], [2.859, 3.557, 5.693], [8.404, 7.239, 6.199], [7.816, 4.554, 11.707], [5.014, 1.647, 7.168], [5.196, 9.262, 13.67], [4.578, 7.027, 18.095], [6.356, 9.006, 6.095], [0.539, 3.223, 7.89], [4.599, 8.04, 7.894], [5.768, 2.246, 11.131], [8.81, 4.672, 10.407], [6.787, 5.857, 11.701], [5.016, 5.669, 5.845], [3.93, 6.607, 8.32], [8.486, 9.947, 10.177], [1.237, 7.386, 9.14], [2.773, 4.967, 11.676], [9.648, 1.973, 6.161], [4.716, 5.544, 7.423], [0.331, 10.354, 11.158], [10.43, 6.488, 8.878], [6.643, 5.344, 5.761], [5.637, 10.237, 8.684], [2.336, 6.854, 8.078], [2.965, 3.714, 7.304], [6.07, 1.26, 8.315], [7.286, 9.711, 15.189], [7.327, 7.387, 11.538], [10.417, 3.417, 6.372], [4.815, 8.59, 6.365], [6.535, 8.56, 14.296], [9.85, 0.458, 8.404], [6.256, 7.325, 15.313], [6.462, 9.062, 17.746], [0.749, 8.736, 13.404], [1.796, 7.156, 10.641], [3.967, 4.629, 5.098], [7.546, 1.38, 7.668], [0.984, 8.976, 8.97], [7.613, 9.793, 16.839], [3.644, 0.997, 6.58], [3.87, 9.921, 6.15], [9.304, 4.615, 6.141], [4.342, 2.944, 11.32], [1.226, 3.705, 5.389], [8.97, 5.982, 9.437], [1.054, 1.043, 15.341], [8.76, 9.914, 6.322], [3.258, 1.998, 5.333], [10.16, 9.992, 9.682], [7.641, 0.859, 17.236], [6.048, 2.259, 9.543], [8.632, 4.528, 13.084], [0.408, 0.797, 13.813], [2.073, 2.758, 8.256], [10.218, 2.394, 20.246], [3.202, 9.119, 24.08], [8.443, 3.666, 20.476], [10.403, 7.608, 20.226], [1.449, 8.005, 24.366], [2.917, 7.571, 20.183], [6.698, 2.256, 20.198], [8.422, 5.166, 21.952], [4.829, 3.166, 18.478], [6.706, 7.415, 20.048], [4.92, 2.482, 22.218], [6.785, 2.638, 15.137], [3.212, 0.997, 21.764], [3.197, 6.284, 21.761], [4.896, 7.715, 22.1], [10.2, 0.092, 25.469], [8.449, 4.19, 25.895], [4.948, 4.189, 25.902], [4.278, 3.448, 14.076], [8.451, 1.384, 25.844], [1.452, 9.444, 25.892], [1.554, 3.522, 18.259], [1.439, 5.183, 21.977], [1.46, 7.696, 22.309], [10.199, 9.12, 24.079], [8.448, 9.442, 25.895], [4.949, 6.632, 25.845], [3.201, 5.339, 25.471], [10.197, 1.342, 23.884], [3.202, 0.089, 25.471], [1.446, 6.633, 25.838], [8.46, 2.485, 22.216], [1.446, 1.385, 25.841], [10.213, 1.07, 21.734], [10.166, 6.278, 21.747], [8.369, 3.371, 18.323], [6.7, 0.09, 25.471], [3.202, 3.87, 24.08], [8.448, 2.754, 24.369], [3.134, 2.348, 20.266], [6.696, 3.87, 24.081], [3.201, 1.343, 23.889], [4.95, 9.44, 25.898], [1.401, 3.722, 20.522], [6.694, 6.593, 23.889], [1.384, 7.3, 16.14], [6.697, 9.121, 24.079], [10.172, 4.843, 20.186], [10.199, 6.592, 23.884], [8.448, 8.005, 24.368], [6.698, 5.338, 25.473], [10.109, 3.674, 17.411], [4.928, 1.53, 16.637], [6.573, 2.654, 17.353], [8.467, 7.708, 22.129], [1.444, 8.978, 20.738], [1.452, 4.191, 25.894], [3.201, 6.593, 23.887], [4.953, 1.383, 25.847], [6.672, 4.797, 20.174], [8.451, 6.631, 25.839], [4.956, 3.699, 20.518], [6.695, 6.291, 21.726], [10.201, 3.868, 24.08], [4.95, 8.002, 24.37], [1.451, 2.754, 24.367], [10.2, 5.339, 25.468], [1.477, 10.431, 22.185], [6.693, 1.145, 21.834], [5.067, 10.488, 21.625], [4.949, 2.752, 24.371], [6.698, 1.344, 23.887], [8.777, 2.738, 14.249], [9.457, 4.147, 15.586], [3.148, 1.879, 18.056], [2.378, 2.045, 15.286], [1.674, 10.157, 15.891], [10.438, 10.209, 20.188], [10.494, 1.845, 16.259], [3.602, 5.363, 15.828], [8.656, 8.916, 20.135], [6.619, 6.871, 17.831], [2.945, 10.223, 20.087], [1.925, 2.744, 12.468], [1.45, 2.47, 22.196], [6.334, 4.631, 16.754], [8.947, 8.816, 17.094], [2.25, 3.91, 14.262], [7.475, 8.046, 13.011], [6.934, 3.194, 11.751], [4.766, 8.799, 20.075], [2.792, 5.971, 17.721], [2.412, 8.532, 14.744], [10.202, 5.684, 17.536], [3.205, 4.874, 20.156], [9.785, 7.025, 16.033], [4.972, 1.466, 14.556], [4.307, 9.5, 11.734], [5.574, 5.16, 14.888], [2.606, 10.367, 12.745], [4.943, 5.186, 21.987], [8.328, 10.497, 21.658]]}, "structure_after_r2SCAN": {"cell_angstrom": [10.5, 10.5, 31.0], "elements": "O Si O Si O O O Si O O Si Si O O Si Si O Si O Si O O O O O O Si O O Si Si O Si O O O O O O O O O Si O Si Si Si Si O O O O O O O O Si Si O O O O Si Si O O Si O O O O Si O O Hf O Hf O O O O O O O Hf Hf O Hf O O O O O O O O O O O Hf O Hf O O O Hf Hf O Hf O Hf O O O O Hf O O O O O Hf Hf Hf O Hf O Hf O O O O O Hf Hf O Hf Hf Hf O Hf O Hf O Bi O Bi O O O O O Bi Bi O O O O O Bi O O Bi Bi Bi O O Bi Bi Bi Bi O O O", "tags": "100110101110011100010110001110011100100000011001011110001000101100111110121121111111111222122111222222212111222122212121222111112221211222211122111111111111111111111111111111", "positions_angstrom": [[5.971, 0.605, 11.446], [8.084, 5.656, 6.526], [2.458, 1.23, 7.722], [0.989, 10.162, 12.622], [4.188, 6.298, 9.873], [4.621, 7.228, 5.431], [2.321, 3.007, 9.804], [8.967, 0.831, 7.11], [3.78, 7.337, 12.307], [6.323, 8.4, 10.594], [2.806, 3.275, 11.323], [7.81, 8.662, 6.727], [7.625, 8.585, 8.36], [8.597, 7.169, 10.482], [3.195, 6.392, 11.166], [7.006, 9.46, 9.538], [8.011, 5.58, 8.154], [2.859, 3.557, 5.693], [8.404, 7.239, 6.199], [7.713, 4.534, 11.633], [5.014, 1.647, 7.168], [5.178, 9.253, 13.492], [4.505, 6.973, 17.777], [6.356, 9.006, 6.095], [0.539, 3.223, 7.89], [4.599, 8.04, 7.894], [5.748, 2.136, 11.034], [8.783, 4.637, 10.386], [6.701, 5.839, 11.552], [5.016, 5.669, 5.845], [3.93, 6.607, 8.32], [8.49, 9.922, 10.17], [1.238, 7.378, 9.144], [2.973, 4.874, 11.671], [9.648, 1.973, 6.161], [4.716, 5.544, 7.423], [0.333, 10.348, 11.113], [10.43, 6.488, 8.878], [6.643, 5.344, 5.761], [5.637, 10.237, 8.684], [2.336, 6.854, 8.078], [2.965, 3.714, 7.304], [6.07, 1.26, 8.315], [7.251, 9.742, 14.955], [7.292, 7.352, 11.433], [10.417, 3.417, 6.372], [4.815, 8.59, 6.365], [6.514, 8.553, 14.112], [9.85, 0.458, 8.404], [6.252, 7.287, 15.076], [6.315, 8.956, 17.376], [0.817, 8.679, 13.303], [1.796, 7.044, 10.63], [3.967, 4.629, 5.098], [7.546, 1.38, 7.668], [0.984, 8.976, 8.97], [7.484, 9.782, 16.612], [3.644, 0.997, 6.58], [3.87, 9.921, 6.15], [9.304, 4.615, 6.141], [4.261, 2.587, 11.476], [1.226, 3.705, 5.389], [8.979, 5.956, 9.429], [0.809, 0.959, 15.288], [8.76, 9.914, 6.322], [3.258, 1.998, 5.333], [10.147, 9.978, 9.668], [7.449, 0.797, 17.138], [5.918, 2.366, 9.448], [8.451, 4.524, 13.046], [0.307, 0.708, 13.715], [2.073, 2.758, 8.256], [9.97, 2.444, 19.712], [2.941, 9.154, 23.536], [8.231, 3.742, 19.965], [10.124, 7.652, 19.681], [1.189, 8.04, 23.822], [2.621, 7.573, 19.563], [6.405, 2.265, 19.529], [8.186, 5.219, 21.423], [4.484, 3.257, 17.971], [6.466, 7.456, 19.63], [4.724, 2.518, 21.682], [6.837, 2.558, 14.998], [2.982, 0.98, 21.239], [2.932, 6.356, 21.233], [4.592, 7.752, 21.545], [9.94, 0.127, 24.924], [8.188, 4.225, 25.351], [4.687, 4.224, 25.358], [4.101, 3.33, 14.246], [8.191, 1.419, 25.3], [1.191, 9.479, 25.348], [1.341, 3.548, 17.835], [1.187, 5.224, 21.468], [1.218, 7.747, 21.738], [9.938, 9.155, 23.535], [8.188, 9.477, 25.35], [4.688, 6.667, 25.301], [2.94, 5.374, 24.927], [9.936, 1.377, 23.34], [2.941, 0.124, 24.927], [1.186, 6.669, 25.293], [8.163, 2.548, 21.653], [1.185, 1.42, 25.297], [9.966, 1.099, 21.2], [9.926, 6.34, 21.214], [8.168, 3.435, 17.845], [6.439, 0.125, 24.927], [2.942, 3.905, 23.536], [8.187, 2.789, 23.825], [2.896, 2.397, 19.827], [6.435, 3.906, 23.537], [2.941, 1.378, 23.345], [4.69, 9.476, 25.354], [1.158, 3.747, 20.053], [6.434, 6.628, 23.345], [1.261, 7.354, 16.024], [6.436, 9.156, 23.535], [9.939, 4.895, 19.655], [9.939, 6.627, 23.34], [8.188, 8.04, 23.824], [6.438, 5.374, 24.929], [9.977, 3.634, 17.024], [4.829, 1.299, 16.4], [6.383, 2.601, 17.213], [8.234, 7.75, 21.629], [1.179, 9.03, 20.142], [1.192, 4.227, 25.35], [2.94, 6.628, 23.343], [4.692, 1.418, 25.303], [6.418, 4.823, 19.651], [8.19, 6.666, 25.294], [4.674, 3.748, 20.017], [6.437, 6.297, 21.243], [9.94, 3.903, 23.535], [4.689, 8.038, 23.826], [1.191, 2.789, 23.823], [9.94, 5.375, 24.924], [1.229, 10.447, 21.63], [6.44, 1.197, 21.27], [4.843, 10.524, 21.055], [4.688, 2.788, 23.827], [6.438, 1.38, 23.343], [8.752, 2.592, 13.938], [10.018, 3.862, 15.017], [2.925, 1.809, 17.599], [2.026, 2.087, 15.3], [1.558, 10.137, 15.835], [10.16, 10.264, 19.655], [10.112, 1.593, 16.152], [3.462, 5.717, 15.375], [8.367, 8.969, 19.662], [6.548, 6.714, 17.447], [2.698, 10.269, 19.525], [1.744, 2.783, 12.406], [1.162, 2.488, 21.681], [6.098, 4.615, 16.411], [8.843, 8.833, 16.868], [2.009, 3.926, 14.22], [7.494, 8.034, 12.876], [6.834, 3.161, 11.676], [4.559, 8.77, 19.457], [2.7, 5.979, 17.433], [2.434, 8.528, 14.722], [9.793, 5.637, 16.97], [2.955, 4.923, 19.665], [9.687, 7.2, 15.66], [5.072, 1.446, 14.353], [4.251, 9.45, 11.61], [5.352, 5.155, 14.548], [2.608, 10.404, 12.663], [4.674, 5.22, 21.477], [8.084, 10.553, 21.204]]}, "run_times": ["melt and quench of 2 cells with the learned potential PET-MAD, 64 runs (174 atoms): 2,103 to 5,799 s each on 4 vCPUs (AMD EPYC, Intel Xeon).", "r²SCAN relaxation, 127 runs (174 atoms): 125 to 728 s each on 16 vCPUs (AMD EPYC, Intel Xeon).", "HSE06 single point, 4 runs (174 atoms): 515 to 901 s each on 16 vCPUs (AMD EPYC)."]}